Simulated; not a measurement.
{"material": "amorphous Si₈₇Sr₁₃ oxide", "family": "silicate glasses and oxynitrides", "design": {"base": "Si", "second": "Sr", "second_percent": 13, "third": null, "third_percent": 0, "fourth": null, "fourth_percent": 0, "nitrogen": 0}, "nominal_atomic_percent": {"O": 65.16, "Si": 30.31, "Sr": 4.53}, "method": "The learned potential PET-MAD-S 1.6 cooled 6 melts of about 100 atoms (starting temperature 4200 to 4500 K) at 91 to 99 K/ps, with its pressure corrected to DFT's, to 45% of their starting temperature, and then to 300 K in a few ps. r²SCAN+rVV10 then relaxed each glass's atoms and volume at 0 K. Springs kept the hot anions from pairing. So fast a quench leaves more disorder than a real glass has, and the composition may really crystallise or unmix. VASP then calculated the cells in r²SCAN+rVV10 at one k-point, without spin. A cell counts as relaxed if no force is over 0.15 eV/Å. A learned potential proposes how the ions follow a strain or a field, and directions in which it slides are pinned. That can leave one cell's modulus a fifth too high. The moduli are Voigt's averages, an upper bound. Neighbours are counted within 1.32 times the cation's usual distance to its three nearest anions, and their means are over the cations. The mean bond length averages each kind of bond's median. The formation energy is from the elements' crystals and molecules, whose runs had their own cutoff and k-meshes, with no correction. The electrons' responses are plain r²SCAN's. The spectrum is of independent electrons on a finer mesh, with the empty bands raised by HSE06's shift. Tauc's line is fitted where α is 30,000 to 200,000 per cm, and no gap is given where it ends well below the cells' lowest transitions. The index is at 633 nm, from ε∞ in a finite field, with that spectrum's dispersion.", "check_against_measurements": {"summary": "Against measurements on dense films and bulk glasses of oxides and oxynitrides, this method's mean error, and its root-mean-square error in a change, were: density 1% low and 5% (45 cases); Young's modulus 18% low and 21% (29 cases); index 1% high and 3% (34 cases); dielectric constant κ 3% low and 37% (76 cases); Tauc gap 13% low and 23% (31 cases, and 1 with no value). Over amorphous materials of all sorts, they were 1% high and 2% for 50 bond lengths, and 1% high and 13% for 53 coordination numbers. No formation energy or thermal conductivity was compared.", "properties": {"density": {"bar": "met", "least_change_taken_as_resolved": "12%"}, "Young's modulus": {"bar": "missed, with an error in a change of 21% (23% among films), against a bar of 11% and 64% for predicting no change", "least_change_taken_as_resolved": "26%"}, "refractive index": {"bar": "missed, with an error in a change of 4.1% among films, against a bar of 3.5% and 19% for predicting no change", "least_change_taken_as_resolved": "7%"}, "dielectric constant κ": {"bar": "missed, with an error in a change of 37% (45% among films), against a bar of 15% and 90% for predicting no change", "least_change_taken_as_resolved": "57%"}, "Tauc gap": {"bar": "missed, with an error in a change of 23%, against a bar of 9% and 39% for predicting no change", "least_change_taken_as_resolved": "26%"}, "mean bond length": {"bar": "missed, with an error in a change of 2.7% among films, against a bar of 2% and 22% for predicting no change", "least_change_taken_as_resolved": "4%"}, "mean coordination number": {"bar": "missed, with an error in a change of 13% (15% among films), against a bar of 10% and 69% for predicting no change", "least_change_taken_as_resolved": "17%"}}}, "density_g_per_cm3": {"mean": 2.601, "standard_error": 0.025, "cells": 6}, "youngs_modulus_gpa": {"mean": 64.37, "standard_error": 3.154, "cells": 6}, "refractive_index": {"mean": 1.515, "standard_error": 0.006, "cells": 4}, "static_dielectric_constant": {"mean": 5.28, "standard_error": 0.207, "cells": 4}, "tauc_gap_ev": {"mean": 6.821, "standard_error": 0.031, "cells": 4}, "mean_coordination": {"mean": 4.298, "standard_error": 0.036, "cells": 6}, "mean_bond_length_angstrom": {"mean": 1.812, "standard_error": 0.012, "cells": 6}, "formation_energy_ev_per_atom": {"mean": -3.018, "standard_error": 0.01, "cells": 6}, "reuss_lower_bound_on_youngs_modulus_gpa": 57.031, "neighbours": {"O": {"Si": {"number": 1.866, "median_distance_angstrom": 1.624}, "Sr": {"number": 0.432, "median_distance_angstrom": 2.626}}, "Si": {"O": {"number": 4.011, "median_distance_angstrom": 1.624}}, "Sr": {"O": {"number": 6.222, "median_distance_angstrom": 2.626}}}, "spectrum": {"note": "Near and below the gap it includes the defect states that so fast a quench leaves.", "photon_energy_ev": [5.8, 6.3, 6.8, 7.3, 7.8, 8.3, 8.8, 9.3, 9.8], "epsilon_2": [0.006, 0.025, 0.052, 0.092, 0.165, 0.297, 0.499, 0.8, 1.125]}, "notes_on_the_results": {"remarks": ["HSE06's highest filled and lowest empty levels at Γ, which may be a defect's, lie 5.75, 5.44, 5.51, 5.62 eV apart in the cells. It puts the six levels on each side of the gap 1.08 eV further apart, on average, than r²SCAN does.", "Tauc's line is fitted to the cells' mean r²SCAN spectrum of independent electrons, raised by that much, where α is 30,000 to 200,000 cm⁻¹. α first reaches 10,000 cm⁻¹ at 6.80 eV and 100,000 cm⁻¹ at 8.60 eV.", "The cells' own indices are 1.529, 1.500, 1.516, 1.518, and those cells' mean density is 2.597 g/cm³."]}, "run_times": ["melt and quench on the learned potential PET-MAD-S 1.6 (with VASP's single points, to correct its pressure), 6 runs (98 to 101 atoms): 4,332 to 8,133 s each on 4 vCPUs (AMD EPYC, Intel Xeon).", "r²SCAN+rVV10 relaxation in VASP, 6 runs (98 to 101 atoms): 291 to 2,433 s each on 16 vCPUs (AMD EPYC).", "r²SCAN response to a field in VASP, 4 runs (98 to 101 atoms): 625 to 1,760 s each on 16 vCPUs (AMD EPYC, Intel Xeon).", "r²SCAN+rVV10 force constants in VASP, 4 runs (98 to 101 atoms): 450 to 749 s each on 16 vCPUs (AMD EPYC, Intel Xeon).", "r²SCAN+rVV10 elastic constants in VASP, 6 runs (98 to 101 atoms): 711 to 1,321 s each on 16 vCPUs (AMD EPYC, Intel Xeon).", "HSE06 levels in VASP, 4 runs (98 to 101 atoms): 166 to 218 s each on 16 vCPUs (AMD EPYC).", "r²SCAN optical spectrum in VASP, 4 runs (98 to 101 atoms): 502 to 785 s each on 16 vCPUs (AMD EPYC).", "r²SCAN response to a field in VASP (again, by damped steps, as the Born charges had missed their sum rule), 2 runs (98 to 101 atoms): 1,184 to 2,618 s each on 16 vCPUs (AMD EPYC, Intel Xeon)."]}